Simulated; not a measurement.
{"formula": "AgTaO3", "space_group": "R-3c", "property": "point defect", "of": {"defect": "F on O's site"}, "method": {"name": "r²SCAN supercell at one k-point, searched from several starting structures in PBEsol, corrected for its size, and set against HSE06's band edges", "program": "VASP 6.6.1, with our DFT code for the band edges and the permittivity, and pydefect 0.10.1 for the correction"}, "notes": ["Only the nearest neighbours are listed, so longer bonds may be left out. In such a compound of Ta, HSE06's gap may be too wide as well as too narrow, and the levels' depths err with it. The edges' error also passes into the formation energies of charged states, and of those with a shallow or localised carrier.", "The remaining notes are on the crystal's structure and ground state.", "r²SCAN puts Cu's and Ag's filled d levels too high, so such a compound's gap is typically 0.8 to 1.5 eV too narrow, and can close."], "caution": "Some of these results are doubtful; see the notes after them.", "values": {"host_band_gap_eV": 3.37, "stable_charges": [1, 0], "further_charges_may_be_stable": true, "transition_levels": [{"charges": "+1/0", "above_valence_band_eV": 3.37, "below_conduction_band_eV": 0.0, "kind": "shallow donor"}], "formation_energy_with_fermi_level_at_valence_band_top_eV": {"+1": -1.2, "0": 2.17}, "formation_energy_with_fermi_level_in_mid_gap_eV": 0.49, "growth_for_these_energies": {"chemical_potentials_from_elements_at_0_K_eV": {"F": -2.45, "O": -0.38}, "in_equilibrium_with": ["solid Ag₂Ta₄O₁₁ from the Materials Project", "solid Ag₂F from the Materials Project", "solid Ag₃O from the Materials Project"]}}, "structure": {"cell": {"a": 5.522, "c": 13.763}, "sites": [["Ag", "6a", 0, 0, 0.25], ["Ta", "6b", 0, 0, 0], ["O", "18e", 0.442, 0, 0.25]], "relaxed_in": "r²SCAN", "starting_structure": "a calculated one from the Materials Project"}, "ground_state": {"method": "r²SCAN", "program": "our DFT code", "energy_above_hull_meV_per_atom": 0, "magnetic_order": "none"}, "notes_on_the_results": {"notes": ["Charges from +1 to −1 were calculated, in a supercell of 60 atoms whose images lie 9.6 Å apart. There, at one mean-value k-point, away from Γ, VASP relaxed ten defect structures with PBEsol, and then, with r²SCAN, the best at each charge that the defect held. A relaxation stops, often at its first step in the second functional, once it is predicted to gain under 4 meV more in the first or 8 meV in the second, and that gain is counted. One that runs out of steps may have up to 50 meV left. The size correction (after Kumagai and Oba) uses a static permittivity taken as over 200. In our DFT code's perturbation theory with r²SCAN a polar vibration is too near zero in frequency to fix the permittivity, and that vibration is taken as real and very soft.", "Aligned by the mean electrostatic potential, HSE06's valence-band top lies 0.84 eV below r²SCAN's, and its conduction-band bottom 0.28 eV above r²SCAN's, whose gap is 2.25 eV with the supercell's settings. These values leave out spin–orbit coupling, which narrows the ground state's gap by 0.06 eV. Unless it is said below, a deep level stays put while those edges move, so its depth changes by that edge's shift.", "The level (+1/0) is shallow: no deeper state of its electron was found by a search that began in PBEsol, and a hydrogen-like model with a calculated band mass of 0.48 free-electron masses binds it by under 0.01 eV.", "At a charge of +1, it has 2 Ta at 2.15 Å and 1 Ag at 2.54 Å, where O had 2 Ta at 1.99 Å and 1 Ag at 2.44 Å.", "By these energies the crystal can't form from O₂ at 1000 K and 1 bar (−1.10 eV for O), so the growth that needs the least of that gas is taken, whether or not it is the best.", "At a charge of −1 the extra electrons spread widely from each of the search's usual starting structures that settled in PBEsol, whose conduction band lies too low. So four distorted starting structures were relaxed again at a k-point where that band lies 0.05 eV higher. None gave a settled structure with those electrons localised in the gap. A DX centre isn't ruled out.", "With the Fermi level less than 1.20 eV above the valence-band top its energy is below zero, so it would form until it had pushed the Fermi level back."], "on_the_method": {"known_error": "Twenty donors' levels were 0.15 eV from measured ones on average, but the seven deeper than 0.1 eV were 0.4 off and the worst 1.4; formation energies were 0.5 eV off for Schottky and Frenkel pairs, nearly all in halides, and a like calculation of neutral oxygen vacancies was 0.8 eV off."}}, "run_times": {"this_property": ["Our DFT code, HSE06 single point with band energies (10 atoms, 4×4×4 k-mesh, bands at 2 k-points): 22 s on 16 vCPUs (AMD EPYC).", "Our DFT code, r²SCAN single point with band energies (10 atoms, 196 k-points, bands at 4 k-points): 9 s on 4 vCPUs (AMD EPYC).", "Our DFT code, r²SCAN DFPT Γ-point phonons, permittivity and Born charges with their ground state (10 atoms, 5×5×5 k-mesh, further k-points of its own for the field's response): 20 s on 16 vCPUs (AMD EPYC).", "Our DFT code, r²SCAN DFPT Γ-point phonons with their ground state (10 atoms, 8×8×8 k-mesh): 35 s on 16 vCPUs (AMD EPYC).", "pydefect, finite-size charge corrections, 10 runs: 2 to 3 s each on 4 vCPUs (AMD EPYC), summing to 24 s.", "Its runs, timed or not, include those on the perfect crystal, and any on an element, but not those behind its hull of competing phases."]}}